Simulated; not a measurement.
{"material": "Mg on Ga₂AsSb(110)", "family": "semiconductors under one contact", "design": {"semiconductor": "Ga2AsSb", "face": "(110)", "contact": "Mg"}, "name": "Mg on Ga₂AsSb(110)", "semiconductor": "Ga2AsSb", "semiconductor_face": "(110)", "contact": "Mg", "contact_structure": "hcp", "contact_space_group": "P6_3/mmc", "spin": "none, so any magnetic order is left out", "terminating_element": null, "segregated_element": null, "method": "Periodic cells of alternating semiconductor and contact, each with two interfaces and its own orientation of the contact, which takes the strain. The learned potential PET-MAD chose each cell's endings and arrangement. Our DFT code then relaxed all but the semiconductor's middle in r²SCAN (PAW, 480 eV). A barrier joins r²SCAN's Fermi level to the bulk's HSE06 band edges through the electrostatic potential in that middle, with spin–orbit coupling in the valence edge. It and the interface energy are means of the cell's two interfaces. The interface energy is against the bulk semiconductor and the strained contact, whose strain energy is the learned potential's, at the chemical potentials given, which are in the middle of any range that is left free, and against the pure element for any added atoms. That with no reservoir has each cell at the potentials that favour it least, of those that the two crystals allow with the difference between the two mixed elements held as given. A relaxation has settled once its forces are under 0.12 eV/Å and the next step promises under 0.03 eV, or once they are under 0.35 eV/Å and two steps have gained under 0.03 eV.", "check_against_measurements": {"summary": "The calculated electron barriers were compared with 84 published values, for cleanly laid metals and a few silicides on 16 semiconductors, and their difference between two semiconductors under one contact was 0.42 eV off (root mean square), or 0.38 eV without two partly finished cases. Diamond, SiC, GaN and ZnO were then set aside, as their barriers had been 0.6 to 1.2 eV off in separate checks of changing the contact, and on the other eleven it was 0.30 eV off, against 0.58 eV for predicting none, with barriers that were 0.16 eV too low on average, and nearly 0.4 eV on ZnS, ZnTe and CdTe. The difference between two contacts on one III–V crystal was worse than predicting none, and so was that between two nitrides or other such compounds on Si or Ge. On Ge, counting a later comparison, six of the seven contacts that were calculated under 0.35 eV measure 0.49 to 0.60. The ordered alloys, InAs, GaSb, AlSb, AlP, BP, BAs, BeTe, CdSe, the polar faces of CdS, compound contacts on any of these but Si and Ge, hole barriers, interface energies and the effect of changing the face are unchecked.", "properties": {"electron barrier": {"bar": "missed, with an error in a change of 0.42 eV, against a bar of 0.40 and 1.50 for predicting no change, once two partly finished cases are counted", "least_change_taken_as_resolved": "0.45 eV"}}, "failed": {"a barrier's change between two contacts on one III–V crystal": "an error in a change of 0.22 eV, against a bar of 0.40 and 0.17 for predicting no change", "a barrier's change between two nitrides or other such compounds on Si or Ge": "an error in a change of 0.36 eV, against a bar of 0.40 and 0.26 for predicting no change"}}, "notes": ["arsenic's chemical potential is against its layers as r²SCAN relaxed them, which lie much further apart than in grey arsenic", "every interface is clean and at 0 K; the search lets the outer 3 to 4 Å of each crystal mix, which for a reactive metal can take up most or all of the contact, as that may be only 11 Å thick", "the search is short and can miss the lowest arrangement, and the barriers have no image lowering or band bending", "the k-mesh is shifted to leave out the zone's centre, so states at a band's very edge aren't sampled; a negative barrier means that the Fermi level lies in the band, and its size is rough", "VASP supplied the band edges' small steps from the k-mesh to the true extrema, and the spin–orbit shift", "the two mixed elements' chemical potentials differ as the energies of formation of GaAs and GaSb do, or as nearly as the contact allows", "Ga₂AsSb is an ordered crystal, which stands for the alloy with equal parts", "a parent compound's calculated gap is 0.2 to 0.4 eV too narrow, so this crystal's is probably narrower than the real alloy's"], "caution": "Some of these results are doubtful; see the notes after them.", "electron_barrier_eV": 0.06, "hole_barrier_eV": 0.35, "hse06_band_gap_eV": 0.41, "interface_energy_J_per_m2": -0.14, "interface_energy_with_no_reservoir_J_per_m2": -0.06, "values_are": "means over the cells", "cells_without_a_result": 0, "barrier_standard_error_eV": 0.07, "barrier_standard_error_is": "from the 0.14 eV by which such a contact's cells usually scatter", "chemical_potentials_against_the_elements_eV": {"Ga": -0.2, "As": -0.63, "Sb": -0.2, "Mg": 0.0}, "cells": [{"contact_face": "(10-11)", "contact_strains_percent": [4.5, -4.8], "area_angstrom2": 74.0, "formula": "As20Ga32Mg47Sb18", "electron_barrier_eV": 0.16, "hole_barrier_eV": 0.25, "interface_energy_J_per_m2": -0.42, "rough_electron_barriers_at_the_semiconductors_upper_and_lower_faces_from_the_field_in_its_middle_eV": [0.04, 0.28], "depth_of_the_deepest_atom_whose_bonding_differs_from_the_bulks_angstrom": 4.2, "k_mesh": [4, 4, 1], "largest_force_eV_per_angstrom": 0.036, "relaxation_settled": true, "thickest_mixed_layer_angstrom": 4.5, "contact_atoms": 47, "contact_atoms_over_3.6_angstrom_from_the_semiconductors": 17, "structure_from_the_learned_potential": {"lattice_angstrom": [[4.176, 5.905, 0.0], [-8.351, 5.905, 0.0], [-0.622, -2.381, 39.138]], "species": ["Mg", "Mg", "Mg", "Mg", "Mg", "Mg", "Mg", "Mg", "As", "As", "Sb", "Mg", "Mg", "Mg", "Sb", "Sb", "Mg", "Mg", "Mg", "Mg", "As", "As", "Ga", "Ga", "Ga", "Ga", "Ga", "Ga", "Ga", "Sb", "Sb", "Sb", "As", "Ga", "As", "Ga", "As", "Ga", "Ga", "Sb", "Ga", "Sb", "Ga", "Sb", "As", "Ga", "As", "Ga", "As", "Ga", "Ga", "Sb", "Ga", "Sb", "Ga", "Sb", "As", "Ga", "As", "Ga", "As", "Ga", "Ga", "Sb", "Ga", "Sb", "Ga", "Sb", "As", "As", "As", "Ga", "Ga", "Ga", "Ga", "Ga", "Ga", "Sb", "Sb", "Sb", "Mg", "Mg", "As", "Mg", "As", "Mg", "Mg", "Mg", "Mg", "As", "As", "Mg", "Ga", "Mg", "Mg", "Mg", "Mg", "Mg", "Mg", "Mg", "Mg", "Mg", "Mg", "Mg", "Mg", "Mg", "Mg", "Mg", "Mg", "Mg", "Mg", "Mg", "Mg", "Mg", "Mg", "Mg", "Mg"], "cartesian_positions_angstrom": [[-7.417, 6.624, -15.672], [-0.857, 6.848, -15.857], [-4.042, 6.617, -15.301], [2.078, 6.67, -14.604], [0.983, 9.29, -16.155], [-5.16, 9.624, -15.601], [-2.112, 9.615, -15.621], [-0.014, 3.673, -15.329], [-2.104, 5.018, -14.425], [1.929, 4.244, -13.346], [-6.044, 5.687, -13.335], [-3.848, 9.802, -12.34], [-4.172, 3.33, -13.226], [-0.835, 4.958, -12.08], [-1.871, 2.168, -11.924], [-2.103, 7.625, -11.781], [1.046, 2.075, -12.053], [2.192, 5.432, -10.994], [-4.666, 6.595, -10.938], [0.098, 7.296, -9.829], [-4.238, 10.339, -9.46], [-4.223, 4.531, -9.363], [0.229, 4.499, -9.417], [-2.143, 9.055, -9.46], [-6.187, 8.678, -9.618], [-1.962, 3.427, -9.41], [-4.196, 11.716, -7.34], [0.04, 5.736, -7.3], [-4.184, 5.806, -7.258], [-2.07, 7.391, -7.339], [2.08, 7.458, -7.391], [-6.264, 7.384, -7.332], [-4.176, 4.429, -5.22], [-2.088, 8.96, -5.22], [-4.176, 10.334, -5.22], [2.088, 3.055, -5.22], [0.0, 4.429, -5.22], [-2.088, 3.055, -5.22], [-4.176, 5.803, -3.132], [-2.088, 7.381, -3.132], [-4.176, 11.708, -3.132], [-6.264, 7.381, -3.132], [0.0, 5.803, -3.132], [2.088, 7.381, -3.132], [-4.176, 4.429, -1.044], [-2.088, 8.96, -1.044], [-4.176, 10.334, -1.044], [2.088, 3.055, -1.044], [0.0, 4.429, -1.044], [-2.088, 3.055, -1.044], [-4.176, 5.803, 1.044], [-2.088, 7.381, 1.044], [-4.176, 11.708, 1.044], [-6.264, 7.381, 1.044], [0.0, 5.803, 1.044], [2.088, 7.381, 1.044], [-4.176, 4.429, 3.132], [-2.088, 8.96, 3.132], [-4.176, 10.334, 3.132], [2.088, 3.055, 3.132], [0.0, 4.429, 3.132], [-2.088, 3.055, 3.132], [-4.176, 5.803, 5.22], [-2.088, 7.381, 5.22], [-4.176, 11.708, 5.22], [-6.264, 7.381, 5.22], [0.0, 5.803, 5.22], [2.088, 7.381, 5.22], [-4.224, 10.271, 7.3], [-0.006, 4.431, 7.282], [-4.14, 4.468, 7.288], [-2.06, 8.989, 7.291], [-2.07, 3.042, 7.346], [-6.327, 8.886, 7.348], [-0.128, -0.122, 9.332], [-4.048, 6.064, 9.204], [0.11, 5.689, 9.421], [2.063, 7.455, 9.533], [-1.907, 7.538, 9.482], [-6.335, 7.361, 9.547], [-1.96, 10.149, 10.652], [1.251, 3.714, 11.042], [-3.776, 5.071, 11.534], [-1.139, 5.463, 11.887], [-4.398, 10.374, 11.676], [-2.78, 2.63, 12.028], [-3.508, 7.701, 12.491], [-8.014, 6.507, 13.358], [-0.917, 10.33, 13.708], [-0.753, 7.6, 13.491], [-0.327, 3.271, 13.355], [2.488, 3.84, 13.863], [-5.492, 7.066, 14.444], [-0.222, 5.466, 15.172], [-2.488, 2.678, 15.358], [0.679, 2.434, 16.01], [-4.514, 8.694, 16.386], [-1.478, 8.292, 16.0], [-3.56, 5.701, 16.045], [-6.749, 5.332, 16.148], [2.756, 5.711, 16.222], [0.61, 7.03, 18.016], [-2.595, 7.177, 18.61], [-0.436, 1.347, 18.739], [-5.701, 6.927, 18.603], [1.597, 4.021, 18.611], [-1.478, 4.22, 17.866], [-3.616, 10.222, 18.779], [-0.452, 9.934, 18.437], [-0.628, 5.6, 20.483], [-3.751, 5.558, 21.088], [2.523, 5.562, 21.207], [-6.881, 5.818, 21.19], [0.612, 2.906, 21.394], [1.658, 8.64, 20.63], [-4.656, 8.515, 21.028], [-1.523, 8.736, 21.087]]}, "structure_relaxed_in_r2scan": {"lattice_angstrom": [[4.176, 5.905, 0.0], [-8.351, 5.905, 0.0], [-0.572, -2.416, 39.097]], "species": ["Mg", "Mg", "Mg", "Mg", "Mg", "Mg", "Mg", "Mg", "As", "As", "Sb", "Mg", "Mg", "Mg", "Sb", "Sb", "Mg", "Mg", "Mg", "Mg", "As", "As", "Ga", "Ga", "Ga", "Ga", "Ga", "Ga", "Ga", "Sb", "Sb", "Sb", "As", "Ga", "As", "Ga", "As", "Ga", "Ga", "Sb", "Ga", "Sb", "Ga", "Sb", "As", "Ga", "As", "Ga", "As", "Ga", "Ga", "Sb", "Ga", "Sb", "Ga", "Sb", "As", "Ga", "As", "Ga", "As", "Ga", "Ga", "Sb", "Ga", "Sb", "Ga", "Sb", "As", "As", "As", "Ga", "Ga", "Ga", "Ga", "Ga", "Ga", "Sb", "Sb", "Sb", "Mg", "Mg", "As", "Mg", "As", "Mg", "Mg", "Mg", "Mg", "As", "As", "Mg", "Ga", "Mg", "Mg", "Mg", "Mg", "Mg", "Mg", "Mg", "Mg", "Mg", "Mg", "Mg", "Mg", "Mg", "Mg", "Mg", "Mg", "Mg", "Mg", "Mg", "Mg", "Mg", "Mg", "Mg", "Mg"], "cartesian_positions_angstrom": [[-7.386, 6.636, -15.682], [-0.888, 6.838, -15.868], [-4.079, 6.533, -15.351], [2.069, 6.646, -14.636], [0.999, 9.311, -16.145], [-5.139, 9.624, -15.613], [-2.085, 9.662, -15.67], [0.016, 3.708, -15.348], [-2.094, 5.01, -14.392], [1.971, 4.2, -13.368], [-6.056, 5.674, -13.332], [-3.854, 9.794, -12.326], [-4.18, 3.312, -13.219], [-0.906, 4.946, -12.008], [-1.869, 2.127, -11.93], [-2.113, 7.63, -11.776], [1.052, 2.078, -12.024], [2.176, 5.394, -11.02], [-4.678, 6.59, -10.919], [0.067, 7.264, -9.845], [-4.229, 10.346, -9.452], [-4.236, 4.514, -9.354], [0.214, 4.471, -9.418], [-2.152, 9.05, -9.446], [-6.167, 8.676, -9.611], [-1.987, 3.396, -9.421], [-4.193, 11.716, -7.329], [0.064, 5.742, -7.301], [-4.183, 5.796, -7.251], [-2.068, 7.386, -7.338], [2.089, 7.457, -7.377], [-6.261, 7.375, -7.322], [-4.176, 4.429, -5.22], [-2.088, 8.96, -5.22], [-4.176, 10.334, -5.22], [2.088, 3.055, -5.22], [0.0, 4.429, -5.22], [-2.088, 3.055, -5.22], [-4.176, 5.803, -3.132], [-2.088, 7.381, -3.132], [-4.176, 11.708, -3.132], [-6.264, 7.381, -3.132], [0.0, 5.803, -3.132], [2.088, 7.381, -3.132], [-4.176, 4.429, -1.044], [-2.088, 8.96, -1.044], [-4.176, 10.334, -1.044], [2.088, 3.055, -1.044], [0.0, 4.429, -1.044], [-2.088, 3.055, -1.044], [-4.176, 5.803, 1.044], [-2.088, 7.381, 1.044], [-4.176, 11.708, 1.044], [-6.264, 7.381, 1.044], [0.0, 5.803, 1.044], [2.088, 7.381, 1.044], [-4.176, 4.429, 3.132], [-2.088, 8.96, 3.132], [-4.176, 10.334, 3.132], [2.088, 3.055, 3.132], [0.0, 4.429, 3.132], [-2.088, 3.055, 3.132], [-4.176, 5.803, 5.22], [-2.088, 7.381, 5.22], [-4.176, 11.708, 5.22], [-6.264, 7.381, 5.22], [0.0, 5.803, 5.22], [2.088, 7.381, 5.22], [-4.214, 10.279, 7.298], [-0.011, 4.427, 7.267], [-4.143, 4.463, 7.286], [-2.057, 8.988, 7.284], [-2.072, 3.026, 7.362], [-6.325, 8.891, 7.336], [-0.118, -0.121, 9.342], [-4.082, 6.048, 9.206], [0.078, 5.67, 9.417], [2.053, 7.443, 9.552], [-1.933, 7.509, 9.461], [-6.347, 7.379, 9.525], [-1.983, 10.062, 10.682], [1.265, 3.707, 11.056], [-3.81, 5.034, 11.509], [-1.172, 5.46, 11.892], [-4.403, 10.394, 11.649], [-2.774, 2.621, 12.069], [-3.586, 7.664, 12.508], [-8.036, 6.505, 13.406], [-0.906, 10.342, 13.742], [-0.802, 7.611, 13.474], [-0.319, 3.304, 13.35], [2.489, 3.861, 13.88], [-5.496, 7.077, 14.445], [-0.224, 5.488, 15.196], [-2.533, 2.668, 15.476], [0.674, 2.464, 16.011], [-4.511, 8.695, 16.387], [-1.459, 8.268, 16.023], [-3.575, 5.732, 16.086], [-6.737, 5.32, 16.146], [2.745, 5.737, 16.215], [0.585, 7.005, 18.024], [-2.574, 7.166, 18.617], [-0.45, 1.372, 18.736], [-5.682, 6.906, 18.58], [1.596, 4.038, 18.6], [-1.454, 4.262, 17.885], [-3.609, 10.23, 18.783], [-0.417, 9.909, 18.413], [-0.615, 5.612, 20.469], [-3.753, 5.536, 21.055], [2.545, 5.542, 21.18], [-6.876, 5.854, 21.175], [0.634, 2.928, 21.374], [1.685, 8.645, 20.604], [-4.642, 8.488, 21.014], [-1.495, 8.76, 21.048]]}}, {"contact_face": "(10-11)", "contact_strains_percent": [5.0, 1.1], "area_angstrom2": 98.6, "formula": "As27Ga48Mg59Sb24", "electron_barrier_eV": 0.05, "hole_barrier_eV": 0.36, "interface_energy_J_per_m2": -0.1, "k_mesh": [4, 4, 1], "largest_force_eV_per_angstrom": 0.05, "relaxation_settled": true, "thickest_mixed_layer_angstrom": 4.1, "contact_atoms": 59, "contact_atoms_over_3.6_angstrom_from_the_semiconductors": 20, "structure_from_the_learned_potential": {"lattice_angstrom": [[8.351, 5.905, 0.0], [-8.351, 5.905, 0.0], [5.617, 0.01, 38.982]], "species": ["Mg", "Mg", "Mg", "Mg", "Mg", "Mg", "Mg", "Mg", "Mg", "Mg", "Ga", "As", "Mg", "As", "Mg", "As", "Mg", "Mg", "Mg", "As", "Ga", "Mg", "Mg", "Ga", "Mg", "Mg", "Mg", "Ga", "Sb", "Sb", "Ga", "Ga", "Sb", "Sb", "As", "As", "As", "As", "Ga", "Ga", "Ga", "Ga", "Ga", "Ga", "Ga", "Ga", "Sb", "Sb", "Sb", "Sb", "As", "Ga", "As", "Ga", "As", "Ga", "As", "Ga", "Ga", "Sb", "Ga", "Sb", "Ga", "Sb", "Ga", "Sb", "As", "Ga", "As", "Ga", "As", "Ga", "As", "Ga", "Ga", "Sb", "Ga", "Sb", "Ga", "Sb", "Ga", "Sb", "As", "Ga", "As", "Ga", "As", "Ga", "As", "Ga", "Ga", "Sb", "Ga", "Sb", "Ga", "Sb", "Ga", "Sb", "As", "As", "As", "As", "Ga", "Ga", "Ga", "Ga", "Ga", "Ga", "Ga", "Ga", "Sb", "Sb", "Sb", "Sb", "Mg", "Mg", "Mg", "Mg", "Mg", "As", "As", "Mg", "Mg", "Mg", "Mg", "Ga", "As", "Ga", "Mg", "Mg", "Mg", "Mg", "Mg", "Mg", "Mg", "Mg", "Mg", "Mg", "Mg", "Mg", "Mg", "Mg", "Mg", "Mg", "Mg", "Mg", "Mg", "Mg", "Mg", "Mg", "Mg", "Mg", "Mg", "Mg", "Mg", "Mg", "Mg", "Mg"], "cartesian_positions_angstrom": [[-1.275, 7.904, -17.909], [0.441, 2.244, -17.776], [5.681, 7.96, -17.864], [-4.461, 7.97, -17.785], [2.413, 8.208, -17.404], [-0.863, 11.221, -17.061], [0.554, 5.772, -16.835], [3.955, 5.621, -16.676], [-2.374, 4.485, -15.972], [-6.105, 5.452, -16.82], [0.234, 8.751, -15.77], [4.421, 8.261, -15.494], [-2.635, 9.367, -15.615], [0.444, 1.051, -15.354], [2.048, 3.445, -15.423], [-4.003, 6.672, -15.397], [6.188, 6.493, -14.443], [-1.48, 6.945, -14.434], [2.096, 6.877, -14.445], [-0.064, 4.817, -14.283], [4.022, 4.777, -13.947], [-6.108, 5.682, -13.733], [0.042, 2.484, -13.15], [-4.294, 8.291, -13.312], [-4.053, 3.185, -12.98], [0.066, 9.239, -13.074], [0.027, 5.775, -11.711], [4.1, 5.764, -11.64], [-2.218, 7.556, -11.68], [2.146, 7.65, -11.647], [0.043, 11.488, -11.582], [-4.129, 5.548, -11.547], [6.287, 7.39, -11.558], [-6.202, 7.435, -11.443], [4.164, 4.511, -9.429], [0.001, 4.468, -9.427], [0.006, 10.373, -9.343], [-4.137, 4.441, -9.314], [-2.115, 9.028, -9.432], [-2.041, 3.064, -9.371], [2.103, 9.019, -9.366], [2.093, 3.144, -9.318], [-0.009, 5.792, -7.321], [4.169, 5.818, -7.299], [-0.0, 11.722, -7.269], [-4.152, 5.822, -7.268], [-2.082, 7.408, -7.351], [2.076, 7.379, -7.323], [6.266, 7.374, -7.304], [-6.252, 7.378, -7.305], [-4.176, 4.429, -5.22], [2.088, 8.96, -5.22], [0.0, 10.334, -5.22], [-2.088, 8.96, -5.22], [0.0, 4.429, -5.22], [-2.088, 3.055, -5.22], [4.176, 4.429, -5.22], [2.088, 3.055, -5.22], [-4.176, 5.803, -3.132], [2.088, 7.381, -3.132], [0.0, 11.708, -3.132], [-2.088, 7.381, -3.132], [0.0, 5.803, -3.132], [6.264, 7.381, -3.132], [4.176, 5.803, -3.132], [-6.264, 7.381, -3.132], [-4.176, 4.429, -1.044], [2.088, 8.96, -1.044], [0.0, 10.334, -1.044], [-2.088, 8.96, -1.044], [0.0, 4.429, -1.044], [-2.088, 3.055, -1.044], [4.176, 4.429, -1.044], [2.088, 3.055, -1.044], [-4.176, 5.803, 1.044], [2.088, 7.381, 1.044], [0.0, 11.708, 1.044], [-2.088, 7.381, 1.044], [0.0, 5.803, 1.044], [6.264, 7.381, 1.044], [4.176, 5.803, 1.044], [-6.264, 7.381, 1.044], [-4.176, 4.429, 3.132], [2.088, 8.96, 3.132], [0.0, 10.334, 3.132], [-2.088, 8.96, 3.132], [0.0, 4.429, 3.132], [-2.088, 3.055, 3.132], [4.176, 4.429, 3.132], [2.088, 3.055, 3.132], [-4.176, 5.803, 5.22], [2.088, 7.381, 5.22], [0.0, 11.708, 5.22], [-2.088, 7.381, 5.22], [0.0, 5.803, 5.22], [6.264, 7.381, 5.22], [4.176, 5.803, 5.22], [-6.264, 7.381, 5.22], [-0.008, 10.338, 7.254], [4.166, 4.389, 7.228], [-4.162, 4.455, 7.33], [0.014, 4.435, 7.323], [-2.076, 3.06, 7.325], [-2.071, 8.96, 7.305], [2.073, 3.026, 7.34], [2.085, 8.991, 7.306], [4.044, 5.614, 9.347], [-0.086, 11.346, 9.528], [-0.013, 5.909, 9.333], [-4.132, 5.958, 9.337], [6.253, 7.293, 9.445], [-6.361, 7.404, 9.537], [-2.039, 7.563, 9.558], [2.123, 7.5, 9.495], [2.756, 3.899, 11.093], [1.671, 9.96, 11.07], [5.475, 5.329, 11.659], [-0.222, 2.26, 11.416], [4.349, 8.155, 11.409], [0.233, 4.841, 11.638], [-4.252, 4.815, 11.623], [-0.912, 9.01, 11.897], [-2.138, 6.235, 12.388], [-5.62, 6.898, 12.602], [1.505, 7.013, 12.701], [-3.541, 8.771, 12.784], [0.079, 12.259, 13.295], [4.222, 6.674, 13.686], [1.121, 10.066, 14.324], [-0.396, 4.431, 14.282], [-3.861, 4.053, 14.267], [2.93, 4.322, 14.407], [-2.132, 10.411, 14.482], [6.475, 7.667, 14.841], [-0.639, 7.651, 15.044], [-3.836, 7.609, 15.255], [1.3, 1.843, 15.27], [2.635, 7.785, 15.514], [1.051, 5.496, 16.686], [-2.167, 5.454, 16.566], [4.599, 5.754, 16.678], [-0.49, 11.544, 16.799], [-5.498, 5.402, 16.652], [0.942, 9.031, 17.564], [-2.226, 9.047, 17.552], [-3.753, 3.019, 17.538], [-0.503, 2.968, 17.368], [2.937, 3.133, 17.55], [2.718, 6.872, 18.775], [-0.594, 6.794, 19.019], [6.282, 6.861, 19.083], [-7.185, 6.852, 19.012], [-3.785, 6.669, 18.914], [-5.592, 4.314, 19.846], [-0.523, 10.27, 19.99], [-2.009, 4.155, 19.703], [1.195, 4.352, 19.758], [4.414, 4.545, 19.958]]}, "structure_relaxed_in_r2scan": {"lattice_angstrom": [[8.351, 5.905, 0.0], [-8.351, 5.905, 0.0], [5.634, 0.021, 39.068]], "species": ["Mg", "Mg", "Mg", "Mg", "Mg", "Mg", "Mg", "Mg", "Mg", "Mg", "Ga", "As", "Mg", "As", "Mg", "As", "Mg", "Mg", "Mg", "As", "Ga", "Mg", "Mg", "Ga", "Mg", "Mg", "Mg", "Ga", "Sb", "Sb", "Ga", "Ga", "Sb", "Sb", "As", "As", "As", "As", "Ga", "Ga", "Ga", "Ga", "Ga", "Ga", "Ga", "Ga", "Sb", "Sb", "Sb", "Sb", "As", "Ga", "As", "Ga", "As", "Ga", "As", "Ga", "Ga", "Sb", "Ga", "Sb", "Ga", "Sb", "Ga", "Sb", "As", "Ga", "As", "Ga", "As", "Ga", "As", "Ga", "Ga", "Sb", "Ga", "Sb", "Ga", "Sb", "Ga", "Sb", "As", "Ga", "As", "Ga", "As", "Ga", "As", "Ga", "Ga", "Sb", "Ga", "Sb", "Ga", "Sb", "Ga", "Sb", "As", "As", "As", "As", "Ga", "Ga", "Ga", "Ga", "Ga", "Ga", "Ga", "Ga", "Sb", "Sb", "Sb", "Sb", "Mg", "Mg", "Mg", "Mg", "Mg", "As", "As", "Mg", "Mg", "Mg", "Mg", "Ga", "As", "Ga", "Mg", "Mg", "Mg", "Mg", "Mg", "Mg", "Mg", "Mg", "Mg", "Mg", "Mg", "Mg", "Mg", "Mg", "Mg", "Mg", "Mg", "Mg", "Mg", "Mg", "Mg", "Mg", "Mg", "Mg", "Mg", "Mg", "Mg", "Mg", "Mg", "Mg"], "cartesian_positions_angstrom": [[-1.292, 7.912, -17.901], [0.421, 2.276, -17.757], [5.677, 7.991, -17.846], [-4.476, 8.003, -17.734], [2.435, 8.236, -17.364], [-0.882, 11.257, -17.113], [0.54, 5.783, -16.846], [3.943, 5.628, -16.696], [-2.377, 4.495, -16.003], [-6.12, 5.461, -16.866], [0.253, 8.835, -15.78], [4.458, 8.254, -15.459], [-2.612, 9.402, -15.586], [0.444, 1.044, -15.358], [2.039, 3.491, -15.41], [-4.005, 6.68, -15.381], [6.183, 6.462, -14.477], [-1.448, 6.96, -14.483], [2.088, 6.899, -14.468], [-0.076, 4.811, -14.264], [3.997, 4.801, -13.933], [-6.104, 5.672, -13.778], [0.02, 2.479, -13.165], [-4.252, 8.315, -13.325], [-4.034, 3.174, -12.967], [0.006, 9.252, -13.081], [0.051, 5.766, -11.712], [4.096, 5.744, -11.61], [-2.223, 7.486, -11.668], [2.15, 7.66, -11.656], [0.053, 11.486, -11.546], [-4.168, 5.526, -11.52], [6.288, 7.364, -11.538], [-6.212, 7.41, -11.456], [4.164, 4.496, -9.411], [0.006, 4.46, -9.426], [-0.002, 10.354, -9.325], [-4.144, 4.422, -9.29], [-2.119, 9.005, -9.457], [-2.037, 3.059, -9.381], [2.096, 9.007, -9.371], [2.091, 3.132, -9.332], [-0.008, 5.787, -7.322], [4.172, 5.816, -7.294], [-0.004, 11.719, -7.268], [-4.153, 5.826, -7.263], [-2.08, 7.407, -7.353], [2.076, 7.374, -7.322], [6.264, 7.377, -7.305], [-6.254, 7.377, -7.309], [-4.176, 4.429, -5.22], [2.088, 8.96, -5.22], [0.0, 10.334, -5.22], [-2.088, 8.96, -5.22], [0.0, 4.429, -5.22], [-2.088, 3.055, -5.22], [4.176, 4.429, -5.22], [2.088, 3.055, -5.22], [-4.176, 5.803, -3.132], [2.088, 7.381, -3.132], [0.0, 11.708, -3.132], [-2.088, 7.381, -3.132], [0.0, 5.803, -3.132], [6.264, 7.381, -3.132], [4.176, 5.803, -3.132], [-6.264, 7.381, -3.132], [-4.176, 4.429, -1.044], [2.088, 8.96, -1.044], [0.0, 10.334, -1.044], [-2.088, 8.96, -1.044], [0.0, 4.429, -1.044], [-2.088, 3.055, -1.044], [4.176, 4.429, -1.044], [2.088, 3.055, -1.044], [-4.176, 5.803, 1.044], [2.088, 7.381, 1.044], [0.0, 11.708, 1.044], [-2.088, 7.381, 1.044], [0.0, 5.803, 1.044], [6.264, 7.381, 1.044], [4.176, 5.803, 1.044], [-6.264, 7.381, 1.044], [-4.176, 4.429, 3.132], [2.088, 8.96, 3.132], [0.0, 10.334, 3.132], [-2.088, 8.96, 3.132], [0.0, 4.429, 3.132], [-2.088, 3.055, 3.132], [4.176, 4.429, 3.132], [2.088, 3.055, 3.132], [-4.176, 5.803, 5.22], [2.088, 7.381, 5.22], [0.0, 11.708, 5.22], [-2.088, 7.381, 5.22], [0.0, 5.803, 5.22], [6.264, 7.381, 5.22], [4.176, 5.803, 5.22], [-6.264, 7.381, 5.22], [-0.001, 10.341, 7.232], [4.172, 4.4, 7.223], [-4.156, 4.459, 7.326], [0.02, 4.43, 7.306], [-2.076, 3.056, 7.331], [-2.066, 8.969, 7.3], [2.081, 3.029, 7.336], [2.091, 8.993, 7.306], [4.056, 5.616, 9.362], [-0.059, 11.333, 9.517], [0.007, 5.902, 9.312], [-4.12, 5.969, 9.328], [6.269, 7.277, 9.445], [-6.337, 7.418, 9.524], [-2.014, 7.562, 9.536], [2.13, 7.515, 9.498], [2.801, 3.9, 11.134], [1.632, 9.986, 11.155], [5.53, 5.345, 11.697], [-0.192, 2.253, 11.406], [4.357, 8.158, 11.424], [0.262, 4.814, 11.598], [-4.272, 4.813, 11.598], [-0.924, 8.942, 11.921], [-2.161, 6.211, 12.436], [-5.589, 6.9, 12.616], [1.491, 6.979, 12.695], [-3.517, 8.747, 12.765], [0.089, 12.17, 13.194], [4.196, 6.65, 13.682], [1.09, 10.054, 14.378], [-0.4, 4.414, 14.27], [-3.856, 4.06, 14.271], [2.936, 4.296, 14.44], [-2.17, 10.362, 14.536], [6.495, 7.633, 14.755], [-0.678, 7.606, 15.005], [-3.848, 7.609, 15.245], [1.278, 1.788, 15.202], [2.618, 7.761, 15.493], [1.044, 5.498, 16.729], [-2.174, 5.475, 16.585], [4.58, 5.776, 16.706], [-0.496, 11.594, 16.85], [-5.531, 5.44, 16.668], [0.9, 9.024, 17.496], [-2.239, 9.037, 17.53], [-3.756, 3.024, 17.525], [-0.532, 2.937, 17.314], [2.936, 3.141, 17.537], [2.697, 6.895, 18.845], [-0.577, 6.836, 19.132], [6.276, 6.876, 19.153], [-7.212, 6.919, 19.095], [-3.808, 6.708, 18.985], [-5.612, 4.316, 19.866], [-0.518, 10.281, 20.025], [-1.994, 4.132, 19.757], [1.198, 4.317, 19.798], [4.402, 4.575, 20.028]]}}, {"contact_face": "(10-11)", "contact_strains_percent": [4.5, -4.8], "area_angstrom2": 74.0, "formula": "As20Ga35Mg49Sb18", "electron_barrier_eV": 0.01, "hole_barrier_eV": 0.4, "interface_energy_J_per_m2": -0.05, "rough_electron_barriers_at_the_semiconductors_upper_and_lower_faces_from_the_field_in_its_middle_eV": [-0.09, 0.12], "depth_of_the_deepest_atom_whose_bonding_differs_from_the_bulks_angstrom": 4.2, "k_mesh": [4, 4, 1], "largest_force_eV_per_angstrom": 0.059, "relaxation_settled": true, "thickest_mixed_layer_angstrom": 4.6, "contact_atoms": 49, "contact_atoms_over_3.6_angstrom_from_the_semiconductors": 18, "structure_from_the_learned_potential": {"lattice_angstrom": [[4.176, 5.905, 0.0], [-8.351, 5.905, 0.0], [0.719, -4.45, 40.032]], "species": ["Mg", "Mg", "Mg", "Mg", "Mg", "Mg", "Mg", "Mg", "Ga", "As", "Mg", "Mg", "Mg", "Mg", "Mg", "As", "As", "Mg", "Mg", "Sb", "Ga", "Sb", "Sb", "Ga", "Ga", "As", "As", "As", "Ga", "Ga", "Ga", "Ga", "Ga", "Ga", "Sb", "Sb", "Sb", "As", "Ga", "As", "Ga", "As", "Ga", "Ga", "Sb", "Ga", "Sb", "Ga", "Sb", "As", "Ga", "As", "Ga", "As", "Ga", "Ga", "Sb", "Ga", "Sb", "Ga", "Sb", "As", "Ga", "As", "Ga", "As", "Ga", "Ga", "Sb", "Ga", "Sb", "Ga", "Sb", "As", "As", "Ga", "As", "Ga", "Ga", "Ga", "Mg", "Ga", "Sb", "Mg", "Mg", "Mg", "Sb", "As", "Ga", "Mg", "As", "Mg", "Mg", "Mg", "Mg", "Mg", "Ga", "Sb", "Mg", "Mg", "Mg", "Mg", "Mg", "Mg", "Mg", "Mg", "Mg", "Mg", "Mg", "Mg", "Mg", "Mg", "Mg", "Mg", "Mg", "Mg", "Mg", "Mg", "Mg", "Mg", "Mg", "Mg"], "cartesian_positions_angstrom": [[-0.158, 1.941, -17.45], [-2.184, 7.955, -17.175], [-3.315, 10.839, -17.119], [-5.444, 7.173, -17.22], [-1.303, 4.926, -17.117], [0.933, 7.392, -17.034], [1.942, 4.418, -16.816], [-4.364, 4.35, -16.687], [-4.438, 8.846, -15.413], [-0.057, 3.391, -15.211], [-3.1, 6.492, -14.856], [2.913, 6.941, -14.624], [-0.07, 6.246, -14.447], [-6.16, 6.513, -14.321], [-2.077, 9.089, -13.942], [-4.127, 10.797, -13.611], [-4.2, 4.615, -13.549], [1.747, 3.883, -13.291], [-1.714, 3.887, -13.187], [-2.023, 7.384, -11.665], [0.014, 5.623, -11.558], [2.037, 7.421, -11.634], [-6.275, 7.522, -11.547], [-4.177, 5.9, -11.38], [-4.18, 11.823, -11.27], [-4.178, 4.448, -9.37], [-0.004, 4.46, -9.354], [-4.15, 10.316, -9.336], [-2.053, 8.933, -9.483], [-2.09, 3.069, -9.443], [-6.274, 9.01, -9.369], [-4.168, 5.809, -7.291], [-4.172, 11.719, -7.283], [-0.006, 5.824, -7.279], [2.088, 7.393, -7.335], [-2.088, 7.398, -7.339], [-6.258, 7.384, -7.313], [-4.176, 4.429, -5.22], [-2.088, 8.96, -5.22], [-4.176, 10.334, -5.22], [2.088, 3.055, -5.22], [0.0, 4.429, -5.22], [-2.088, 3.055, -5.22], [-4.176, 5.803, -3.132], [-2.088, 7.381, -3.132], [-4.176, 11.708, -3.132], [-6.264, 7.381, -3.132], [0.0, 5.803, -3.132], [2.088, 7.381, -3.132], [-4.176, 4.429, -1.044], [-2.088, 8.96, -1.044], [-4.176, 10.334, -1.044], [2.088, 3.055, -1.044], [0.0, 4.429, -1.044], [-2.088, 3.055, -1.044], [-4.176, 5.803, 1.044], [-2.088, 7.381, 1.044], [-4.176, 11.708, 1.044], [-6.264, 7.381, 1.044], [0.0, 5.803, 1.044], [2.088, 7.381, 1.044], [-4.176, 4.429, 3.132], [-2.088, 8.96, 3.132], [-4.176, 10.334, 3.132], [2.088, 3.055, 3.132], [0.0, 4.429, 3.132], [-2.088, 3.055, 3.132], [-4.176, 5.803, 5.22], [-2.088, 7.381, 5.22], [-4.176, 11.708, 5.22], [-6.264, 7.381, 5.22], [0.0, 5.803, 5.22], [2.088, 7.381, 5.22], [-0.095, 4.465, 7.314], [-4.267, 10.488, 7.341], [2.056, 3.137, 7.26], [-4.067, 4.426, 7.4], [-2.183, 8.991, 7.478], [-1.854, 2.608, 7.562], [-4.194, 7.144, 7.939], [-1.965, 5.448, 8.979], [3.457, 6.358, 9.058], [-6.607, 7.504, 9.492], [0.869, 4.295, 9.862], [-5.206, 4.987, 9.963], [1.137, 7.828, 10.113], [-1.86, 8.137, 10.091], [-1.492, 3.908, 11.048], [2.625, 5.725, 11.376], [-4.652, 8.367, 11.422], [-4.974, 5.897, 12.514], [-2.481, 5.459, 12.81], [-2.005, 9.496, 12.884], [0.68, 4.155, 12.941], [-1.787, 2.113, 12.942], [-7.429, 6.754, 12.86], [-4.747, 10.345, 13.334], [-0.339, 7.134, 13.645], [-4.526, 5.705, 15.243], [-5.563, 8.629, 15.254], [1.884, 5.764, 15.385], [-3.284, 2.937, 15.6], [-0.193, 2.257, 15.577], [-3.41, 11.033, 15.678], [-1.258, 5.143, 15.746], [-2.341, 8.076, 15.724], [-6.294, 6.982, 17.751], [1.039, 4.028, 17.827], [-0.004, 6.971, 17.949], [-5.244, 4.032, 17.794], [3.158, 6.392, 18.123], [-2.003, 3.416, 18.288], [-3.128, 6.312, 18.087], [-4.181, 9.306, 18.122], [0.253, 2.245, 20.338], [-0.745, 5.248, 20.438], [-1.904, 8.14, 20.206], [-7.022, 5.238, 20.277], [1.373, 7.544, 20.717], [-3.866, 4.617, 20.596], [-4.978, 7.525, 20.577], [2.421, 4.633, 20.608]]}, "structure_relaxed_in_r2scan": {"lattice_angstrom": [[4.176, 5.905, 0.0], [-8.351, 5.905, 0.0], [0.724, -4.502, 40.035]], "species": ["Mg", "Mg", "Mg", "Mg", "Mg", "Mg", "Mg", "Mg", "Ga", "As", "Mg", "Mg", "Mg", "Mg", "Mg", "As", "As", "Mg", "Mg", "Sb", "Ga", "Sb", "Sb", "Ga", "Ga", "As", "As", "As", "Ga", "Ga", "Ga", "Ga", "Ga", "Ga", "Sb", "Sb", "Sb", "As", "Ga", "As", "Ga", "As", "Ga", "Ga", "Sb", "Ga", "Sb", "Ga", "Sb", "As", "Ga", "As", "Ga", "As", "Ga", "Ga", "Sb", "Ga", "Sb", "Ga", "Sb", "As", "Ga", "As", "Ga", "As", "Ga", "Ga", "Sb", "Ga", "Sb", "Ga", "Sb", "As", "As", "Ga", "As", "Ga", "Ga", "Ga", "Mg", "Ga", "Sb", "Mg", "Mg", "Mg", "Sb", "As", "Ga", "Mg", "As", "Mg", "Mg", "Mg", "Mg", "Mg", "Ga", "Sb", "Mg", "Mg", "Mg", "Mg", "Mg", "Mg", "Mg", "Mg", "Mg", "Mg", "Mg", "Mg", "Mg", "Mg", "Mg", "Mg", "Mg", "Mg", "Mg", "Mg", "Mg", "Mg", "Mg", "Mg"], "cartesian_positions_angstrom": [[-0.156, 1.952, -17.485], [-2.155, 7.937, -17.212], [-3.32, 10.845, -17.195], [-5.429, 7.144, -17.23], [-1.309, 4.907, -17.135], [0.939, 7.395, -17.047], [1.951, 4.378, -16.854], [-4.355, 4.327, -16.806], [-4.375, 8.86, -15.47], [-0.046, 3.344, -15.198], [-3.118, 6.43, -14.945], [2.909, 6.907, -14.619], [-0.095, 6.23, -14.502], [-6.154, 6.477, -14.344], [-2.066, 9.055, -13.944], [-4.132, 10.784, -13.585], [-4.213, 4.637, -13.492], [1.74, 3.865, -13.288], [-1.732, 3.876, -13.206], [-2.041, 7.41, -11.618], [-0.008, 5.63, -11.585], [2.035, 7.426, -11.615], [-6.274, 7.518, -11.521], [-4.176, 5.903, -11.348], [-4.185, 11.828, -11.26], [-4.183, 4.451, -9.345], [-0.018, 4.47, -9.352], [-4.155, 10.327, -9.32], [-2.06, 8.94, -9.463], [-2.097, 3.07, -9.432], [-6.286, 9.026, -9.363], [-4.172, 5.812, -7.283], [-4.172, 11.723, -7.276], [-0.01, 5.823, -7.28], [2.086, 7.394, -7.327], [-2.092, 7.402, -7.327], [-6.26, 7.393, -7.312], [-4.176, 4.429, -5.22], [-2.088, 8.96, -5.22], [-4.176, 10.334, -5.22], [2.088, 3.055, -5.22], [0.0, 4.429, -5.22], [-2.088, 3.055, -5.22], [-4.176, 5.803, -3.132], [-2.088, 7.381, -3.132], [-4.176, 11.708, -3.132], [-6.264, 7.381, -3.132], [0.0, 5.803, -3.132], [2.088, 7.381, -3.132], [-4.176, 4.429, -1.044], [-2.088, 8.96, -1.044], [-4.176, 10.334, -1.044], [2.088, 3.055, -1.044], [0.0, 4.429, -1.044], [-2.088, 3.055, -1.044], [-4.176, 5.803, 1.044], [-2.088, 7.381, 1.044], [-4.176, 11.708, 1.044], [-6.264, 7.381, 1.044], [0.0, 5.803, 1.044], [2.088, 7.381, 1.044], [-4.176, 4.429, 3.132], [-2.088, 8.96, 3.132], [-4.176, 10.334, 3.132], [2.088, 3.055, 3.132], [0.0, 4.429, 3.132], [-2.088, 3.055, 3.132], [-4.176, 5.803, 5.22], [-2.088, 7.381, 5.22], [-4.176, 11.708, 5.22], [-6.264, 7.381, 5.22], [0.0, 5.803, 5.22], [2.088, 7.381, 5.22], [-0.108, 4.447, 7.299], [-4.249, 10.472, 7.323], [2.036, 3.161, 7.249], [-4.017, 4.419, 7.401], [-2.14, 9.019, 7.442], [-1.908, 2.592, 7.601], [-4.197, 7.225, 7.869], [-1.943, 5.449, 8.969], [3.529, 6.304, 9.118], [-6.562, 7.505, 9.452], [0.867, 4.286, 9.871], [-5.203, 4.954, 9.919], [1.153, 7.802, 10.116], [-1.899, 8.111, 10.042], [-1.508, 3.921, 11.042], [2.569, 5.734, 11.401], [-4.701, 8.33, 11.48], [-5.016, 5.831, 12.454], [-2.523, 5.416, 12.834], [-2.096, 9.494, 12.898], [0.679, 4.154, 12.939], [-1.8, 2.109, 12.926], [-7.442, 6.719, 12.969], [-4.778, 10.312, 13.351], [-0.382, 7.162, 13.607], [-4.565, 5.704, 15.207], [-5.58, 8.637, 15.278], [1.908, 5.797, 15.358], [-3.319, 2.948, 15.559], [-0.216, 2.243, 15.628], [-3.409, 11.027, 15.7], [-1.252, 5.169, 15.727], [-2.337, 8.08, 15.743], [-6.298, 6.996, 17.771], [1.034, 4.051, 17.814], [-0.006, 6.981, 17.908], [-5.252, 4.05, 17.783], [3.15, 6.363, 18.138], [-2.014, 3.389, 18.269], [-3.111, 6.298, 18.075], [-4.181, 9.277, 18.117], [0.251, 2.233, 20.329], [-0.762, 5.24, 20.377], [-1.9, 8.139, 20.182], [-7.03, 5.236, 20.265], [1.378, 7.51, 20.67], [-3.882, 4.578, 20.581], [-4.97, 7.472, 20.569], [2.421, 4.588, 20.615]]}}, {"contact_face": "(0001)", "contact_strains_percent": [4.4, -2.1], "area_angstrom2": 98.6, "formula": "As25Ga45Mg75Sb25", "electron_barrier_eV": 0.03, "hole_barrier_eV": 0.39, "interface_energy_J_per_m2": 0.01, "rough_electron_barriers_at_the_semiconductors_upper_and_lower_faces_from_the_field_in_its_middle_eV": [-0.1, 0.15], "k_mesh": [4, 2, 1], "largest_force_eV_per_angstrom": 0.037, "relaxation_settled": true, "thickest_mixed_layer_angstrom": 3.2, "contact_atoms": 75, "contact_atoms_over_3.6_angstrom_from_the_semiconductors": 43, "structure_from_the_learned_potential": {"lattice_angstrom": [[8.351, 0.0, 0.0], [0.0, 11.811, 0.0], [-1.474, 1.768, 42.098]], "species": ["Mg", "Mg", "Mg", "Mg", "Mg", "Mg", "Mg", "Mg", "Mg", "Mg", "Mg", "Ga", "Mg", "Mg", "Mg", "Mg", "Sb", "Mg", "Mg", "As", "Mg", "Mg", "Mg", "Sb", "Mg", "Ga", "Sb", "Sb", "Sb", "Ga", "Ga", "As", "As", "Ga", "As", "As", "Ga", "Ga", "Ga", "Ga", "Ga", "Ga", "Ga", "Sb", "Sb", "Sb", "Sb", "As", "Ga", "As", "Ga", "As", "Ga", "As", "Ga", "Ga", "Sb", "Ga", "Sb", "Ga", "Sb", "Ga", "Sb", "As", "Ga", "As", "Ga", "As", "Ga", "As", "Ga", "Ga", "Sb", "Ga", "Sb", "Ga", "Sb", "Ga", "Sb", "As", "Ga", "As", "Ga", "As", "Ga", "As", "Ga", "Ga", "Sb", "Ga", "Sb", "Ga", "Sb", "Ga", "Sb", "As", "As", "As", "As", "Ga", "Ga", "Ga", "Ga", "Ga", "Ga", "Ga", "Ga", "Sb", "Sb", "Sb", "Sb", "Mg", "As", "Mg", "Mg", "As", "Mg", "As", "Mg", "Mg", "Mg", "Mg", "Mg", "Mg", "Ga", "As", "Mg", "Mg", "Mg", "Mg", "Mg", "Mg", "Mg", "Mg", "Mg", "Mg", "Mg", "Mg", "Mg", "Mg", "Mg", "Mg", "Mg", "Mg", "Mg", "Mg", "Mg", "Mg", "Mg", "Mg", "Mg", "Mg", "Mg", "Mg", "Mg", "Mg", "Mg", "Mg", "Mg", "Mg", "Mg", "Mg", "Mg", "Mg", "Mg", "Mg", "Mg", "Mg", "Mg", "Mg"], "cartesian_positions_angstrom": [[2.968, 7.577, -16.766], [4.226, 2.067, -16.572], [7.299, 3.169, -16.602], [0.658, 9.562, -16.651], [6.003, 8.663, -16.61], [1.286, 1.021, -16.516], [6.697, 11.866, -16.394], [3.726, 10.693, -16.635], [-0.301, 6.39, -16.43], [4.913, 5.201, -16.401], [1.95, 4.278, -16.842], [0.28, 10.936, -14.369], [2.103, 6.297, -14.268], [5.05, 7.403, -14.195], [3.097, 0.408, -14.112], [5.583, 2.848, -13.957], [8.158, 4.626, -13.897], [5.704, 10.49, -13.757], [8.0, 8.314, -13.908], [4.274, 5.005, -13.558], [2.62, 9.34, -13.905], [-0.068, 1.681, -13.67], [2.424, 3.28, -13.97], [6.217, 1.385, -11.64], [8.432, 11.406, -11.572], [4.104, 11.491, -11.583], [2.043, 7.596, -11.575], [6.292, 7.688, -11.561], [2.112, 1.585, -11.636], [4.197, 6.02, -11.303], [8.286, 5.904, -11.424], [4.228, 4.466, -9.381], [0.001, 4.431, -9.428], [6.282, 3.012, -9.532], [4.141, 10.36, -9.355], [8.362, 10.347, -9.257], [2.133, 3.113, -9.479], [6.268, 9.056, -9.312], [2.058, 8.989, -9.303], [8.342, 5.784, -7.31], [4.193, 5.79, -7.281], [4.17, 11.752, -7.288], [8.356, 11.751, -7.257], [6.265, 1.513, -7.351], [2.09, 1.529, -7.356], [6.26, 7.369, -7.31], [2.096, 7.333, -7.293], [0.0, 10.334, -5.22], [6.264, 8.96, -5.22], [0.0, 4.429, -5.22], [6.264, 3.055, -5.22], [4.176, 10.334, -5.22], [2.088, 8.96, -5.22], [4.176, 4.429, -5.22], [2.088, 3.055, -5.22], [0.0, 11.708, -3.132], [6.264, 7.381, -3.132], [0.0, 5.803, -3.132], [6.264, 1.476, -3.132], [4.176, 11.708, -3.132], [2.088, 7.381, -3.132], [4.176, 5.803, -3.132], [2.088, 1.476, -3.132], [0.0, 10.334, -1.044], [6.264, 8.96, -1.044], [0.0, 4.429, -1.044], [6.264, 3.055, -1.044], [4.176, 10.334, -1.044], [2.088, 8.96, -1.044], [4.176, 4.429, -1.044], [2.088, 3.055, -1.044], [0.0, 11.708, 1.044], [6.264, 7.381, 1.044], [0.0, 5.803, 1.044], [6.264, 1.476, 1.044], [4.176, 11.708, 1.044], [2.088, 7.381, 1.044], [4.176, 5.803, 1.044], [2.088, 1.476, 1.044], [0.0, 10.334, 3.132], [6.264, 8.96, 3.132], [0.0, 4.429, 3.132], [6.264, 3.055, 3.132], [4.176, 10.334, 3.132], [2.088, 8.96, 3.132], [4.176, 4.429, 3.132], [2.088, 3.055, 3.132], [0.0, 11.708, 5.22], [6.264, 7.381, 5.22], [0.0, 5.803, 5.22], [6.264, 1.476, 5.22], [4.176, 11.708, 5.22], [2.088, 7.381, 5.22], [4.176, 5.803, 5.22], [2.088, 1.476, 5.22], [8.339, 4.467, 7.258], [4.186, 4.414, 7.263], [8.364, 10.285, 7.262], [4.152, 10.334, 7.35], [2.062, 3.104, 7.286], [6.294, 3.066, 7.293], [6.256, 8.892, 7.347], [2.088, 8.884, 7.382], [0.127, 11.841, 9.164], [4.144, 0.22, 9.217], [4.091, 5.677, 9.379], [8.352, 5.463, 9.547], [2.057, 7.348, 9.557], [6.359, 1.638, 9.486], [2.045, 1.742, 9.556], [6.187, 7.342, 9.6], [6.217, 10.217, 10.012], [0.185, 10.493, 11.333], [2.519, 9.36, 11.676], [8.244, 7.865, 11.478], [4.083, 4.442, 11.537], [1.352, 3.9, 11.649], [4.364, 11.157, 11.701], [6.744, 4.789, 11.897], [5.045, 2.039, 12.089], [1.596, 0.739, 12.389], [3.086, 6.536, 12.722], [5.253, 8.698, 12.827], [6.791, 11.493, 12.986], [7.708, 2.397, 13.097], [0.446, 6.08, 13.28], [3.685, 0.274, 14.846], [2.899, 8.868, 15.039], [4.349, 3.604, 14.972], [8.096, 7.974, 15.016], [7.418, 4.497, 15.076], [1.37, 2.354, 15.083], [5.088, 6.707, 15.238], [0.654, 11.031, 15.202], [6.58, 1.405, 15.38], [5.896, 10.0, 15.466], [2.028, 5.627, 15.42], [1.73, 7.537, 17.732], [7.086, 6.391, 17.672], [3.985, 5.306, 17.799], [2.553, 10.719, 17.683], [7.821, 9.636, 17.81], [4.766, 8.503, 17.838], [3.266, 2.092, 17.638], [0.223, 1.014, 17.794], [5.53, 11.787, 17.884], [0.918, 4.169, 17.772], [6.246, 3.204, 17.798], [8.164, 7.806, 20.314], [5.135, 6.732, 20.375], [2.107, 5.669, 20.307], [0.601, 11.034, 20.351], [5.892, 9.956, 20.423], [2.873, 8.901, 20.314], [1.383, 2.444, 20.328], [6.704, 1.395, 20.396], [3.648, 0.33, 20.318], [7.425, 4.598, 20.335], [4.393, 3.514, 20.339], [1.72, 7.463, 22.843], [6.978, 6.394, 22.906], [3.958, 5.305, 22.956], [2.547, 10.723, 22.846], [7.781, 9.574, 22.932], [4.705, 8.497, 23.032], [3.301, 2.125, 22.926], [0.259, 1.036, 22.937], [5.57, 11.806, 22.961], [0.964, 4.213, 22.868], [6.305, 3.175, 22.974]]}, "structure_relaxed_in_r2scan": {"lattice_angstrom": [[8.351, 0.0, 0.0], [0.0, 11.811, 0.0], [-1.518, 1.783, 42.106]], "species": ["Mg", "Mg", "Mg", "Mg", "Mg", "Mg", "Mg", "Mg", "Mg", "Mg", "Mg", "Ga", "Mg", "Mg", "Mg", "Mg", "Sb", "Mg", "Mg", "As", "Mg", "Mg", "Mg", "Sb", "Mg", "Ga", "Sb", "Sb", "Sb", "Ga", "Ga", "As", "As", "Ga", "As", "As", "Ga", "Ga", "Ga", "Ga", "Ga", "Ga", "Ga", "Sb", "Sb", "Sb", "Sb", "As", "Ga", "As", "Ga", "As", "Ga", "As", "Ga", "Ga", "Sb", "Ga", "Sb", "Ga", "Sb", "Ga", "Sb", "As", "Ga", "As", "Ga", "As", "Ga", "As", "Ga", "Ga", "Sb", "Ga", "Sb", "Ga", "Sb", "Ga", "Sb", "As", "Ga", "As", "Ga", "As", "Ga", "As", "Ga", "Ga", "Sb", "Ga", "Sb", "Ga", "Sb", "Ga", "Sb", "As", "As", "As", "As", "Ga", "Ga", "Ga", "Ga", "Ga", "Ga", "Ga", "Ga", "Sb", "Sb", "Sb", "Sb", "Mg", "As", "Mg", "Mg", "As", "Mg", "As", "Mg", "Mg", "Mg", "Mg", "Mg", "Mg", "Ga", "As", "Mg", "Mg", "Mg", "Mg", "Mg", "Mg", "Mg", "Mg", "Mg", "Mg", "Mg", "Mg", "Mg", "Mg", "Mg", "Mg", "Mg", "Mg", "Mg", "Mg", "Mg", "Mg", "Mg", "Mg", "Mg", "Mg", "Mg", "Mg", "Mg", "Mg", "Mg", "Mg", "Mg", "Mg", "Mg", "Mg", "Mg", "Mg", "Mg", "Mg", "Mg", "Mg", "Mg", "Mg"], "cartesian_positions_angstrom": [[2.965, 7.536, -16.79], [4.228, 2.058, -16.581], [7.3, 3.183, -16.603], [0.669, 9.552, -16.663], [5.992, 8.657, -16.614], [1.271, 1.023, -16.535], [6.698, 11.846, -16.423], [3.73, 10.68, -16.672], [-0.321, 6.357, -16.414], [4.905, 5.18, -16.386], [1.96, 4.296, -16.861], [0.284, 10.925, -14.396], [2.114, 6.268, -14.314], [5.036, 7.373, -14.189], [3.073, 0.399, -14.126], [5.571, 2.847, -13.982], [8.147, 4.606, -13.892], [5.694, 10.472, -13.758], [7.994, 8.297, -13.904], [4.261, 4.978, -13.515], [2.609, 9.291, -13.929], [-0.066, 1.664, -13.673], [2.42, 3.267, -14.008], [6.233, 1.411, -11.636], [8.434, 11.387, -11.59], [4.133, 11.524, -11.589], [2.027, 7.594, -11.573], [6.294, 7.677, -11.55], [2.119, 1.567, -11.626], [4.189, 6.036, -11.282], [8.279, 5.873, -11.427], [4.226, 4.474, -9.365], [0.007, 4.441, -9.399], [6.284, 3.033, -9.529], [4.139, 10.372, -9.361], [8.357, 10.36, -9.248], [2.136, 3.119, -9.48], [6.268, 9.069, -9.318], [2.049, 9.002, -9.315], [8.346, 5.795, -7.304], [4.195, 5.796, -7.274], [4.168, 11.752, -7.292], [8.355, 11.763, -7.255], [6.26, 1.518, -7.353], [2.091, 1.531, -7.354], [6.261, 7.378, -7.315], [2.101, 7.345, -7.301], [0.0, 10.334, -5.22], [6.264, 8.96, -5.22], [0.0, 4.429, -5.22], [6.264, 3.055, -5.22], [4.176, 10.334, -5.22], [2.088, 8.96, -5.22], [4.176, 4.429, -5.22], [2.088, 3.055, -5.22], [0.0, 11.708, -3.132], [6.264, 7.381, -3.132], [0.0, 5.803, -3.132], [6.264, 1.476, -3.132], [4.176, 11.708, -3.132], [2.088, 7.381, -3.132], [4.176, 5.803, -3.132], [2.088, 1.476, -3.132], [0.0, 10.334, -1.044], [6.264, 8.96, -1.044], [0.0, 4.429, -1.044], [6.264, 3.055, -1.044], [4.176, 10.334, -1.044], [2.088, 8.96, -1.044], [4.176, 4.429, -1.044], [2.088, 3.055, -1.044], [0.0, 11.708, 1.044], [6.264, 7.381, 1.044], [0.0, 5.803, 1.044], [6.264, 1.476, 1.044], [4.176, 11.708, 1.044], [2.088, 7.381, 1.044], [4.176, 5.803, 1.044], [2.088, 1.476, 1.044], [0.0, 10.334, 3.132], [6.264, 8.96, 3.132], [0.0, 4.429, 3.132], [6.264, 3.055, 3.132], [4.176, 10.334, 3.132], [2.088, 8.96, 3.132], [4.176, 4.429, 3.132], [2.088, 3.055, 3.132], [0.0, 11.708, 5.22], [6.264, 7.381, 5.22], [0.0, 5.803, 5.22], [6.264, 1.476, 5.22], [4.176, 11.708, 5.22], [2.088, 7.381, 5.22], [4.176, 5.803, 5.22], [2.088, 1.476, 5.22], [8.342, 4.47, 7.253], [4.189, 4.413, 7.258], [8.367, 10.295, 7.259], [4.151, 10.325, 7.322], [2.062, 3.102, 7.285], [6.298, 3.062, 7.298], [6.264, 8.902, 7.335], [2.086, 8.879, 7.39], [0.112, 11.844, 9.169], [4.157, 0.189, 9.203], [4.086, 5.683, 9.375], [8.356, 5.47, 9.544], [2.045, 7.352, 9.564], [6.344, 1.637, 9.49], [2.053, 1.72, 9.538], [6.196, 7.333, 9.567], [6.233, 10.191, 10.046], [0.204, 10.482, 11.328], [2.527, 9.324, 11.737], [8.202, 7.88, 11.52], [4.107, 4.431, 11.51], [1.392, 3.874, 11.67], [4.383, 11.141, 11.704], [6.778, 4.738, 11.883], [5.096, 2.047, 12.133], [1.594, 0.712, 12.446], [3.157, 6.503, 12.767], [5.244, 8.715, 12.899], [6.814, 11.491, 12.998], [7.738, 2.432, 13.121], [0.497, 6.07, 13.257], [3.7, 0.261, 14.897], [2.895, 8.866, 15.064], [4.357, 3.624, 15.029], [8.081, 7.948, 15.012], [7.426, 4.524, 15.085], [1.36, 2.375, 15.112], [5.096, 6.709, 15.288], [0.658, 11.032, 15.259], [6.592, 1.419, 15.396], [5.898, 10.017, 15.505], [2.039, 5.619, 15.43], [1.708, 7.541, 17.75], [7.07, 6.399, 17.701], [3.974, 5.302, 17.845], [2.533, 10.734, 17.741], [7.823, 9.652, 17.844], [4.747, 8.52, 17.872], [3.238, 2.1, 17.676], [0.189, 1.021, 17.826], [5.495, 11.814, 17.898], [0.902, 4.174, 17.799], [6.225, 3.195, 17.822], [8.159, 7.808, 20.302], [5.13, 6.74, 20.376], [2.1, 5.671, 20.308], [0.588, 11.049, 20.365], [5.88, 9.963, 20.433], [2.858, 8.91, 20.322], [1.386, 2.45, 20.331], [6.698, 1.396, 20.394], [3.643, 0.334, 20.347], [7.416, 4.596, 20.347], [4.397, 3.512, 20.368], [1.687, 7.46, 22.809], [6.951, 6.406, 22.882], [3.928, 5.324, 22.961], [2.503, 10.712, 22.852], [7.727, 9.559, 22.917], [4.662, 8.494, 23.002], [3.284, 2.142, 22.929], [0.239, 1.064, 22.925], [5.532, 11.801, 22.957], [0.944, 4.236, 22.843], [6.286, 3.19, 22.972]]}}], "notes_on_the_results": {"notes": ["in cells 1, 3 and 4 the two interfaces together are rich in the semiconductor's anions, as the search could choose among a face's endings and add atoms; a real contact with fewer to draw on could have another barrier", "at electron barriers under 0.19 eV the Fermi level is inside r²SCAN's own conduction band, whose electrons may hold the barrier up", "in all of its cells the two crystals have mixed, so the interface isn't abrupt: the barrier there is that of the mixed layer found, and not of the contact's own crystal and face, and the interface energy includes the heat of that reaction, as far as this thin cell and short search let it go", "the search could add or remove atoms at the chemical potentials given, as if from a reservoir, and the interface energy includes what that gained; had the two crystals been their only source, with pure elements left over or the alloy's proportions shifted, the same cells would give −0.06 J/m², or less if those elements reacted in turn"]}, "run_times": ["structure search with the learned potential PET-MAD, 4 runs (117 to 170 atoms): 433 to 709 s each on 16 vCPUs (AMD EPYC).", "r²SCAN relaxation in our DFT code, 4 runs (117 to 170 atoms): 128 to 271 s each on 16 vCPUs (AMD EPYC).", "r²SCAN single point in our DFT code (117 atoms): 757 s on 16 vCPUs (AMD EPYC).", "r²SCAN single point in our DFT code (158 atoms): 173 s on 60 vCPUs (Intel Xeon).", "r²SCAN single point in our DFT code, 2 runs (122 to 170 atoms): 193 to 254 s each on 16 vCPUs (AMD EPYC, Intel Xeon)."]}